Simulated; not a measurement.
{"capacitor": "A film of polar (Pca2₁) ZrO₂ (111), 6 cation planes thick, at the polar bulk's lattice, between Cr(111) electrodes", "model": "It's a periodic stack at 0 K, which starts as one domain with abrupt, coherent interfaces, though the search may move their outermost anions. One slab of the electrode joins the film's top to the next image's bottom, which shorts the capacitor. The cell's area is 45.7 Å², each plane has 4 of the film's cations, and the electrodes are strained onto it. Unless a change is named, the film starts stoichiometric, with each face ending in a whole plane of O, one for each outermost cation. Its polar axis is at about 55° to its normal. Polarisation is counted from the cubic fluorite's, with every O kept between its two planes of cations.", "method": "Plane-wave PAW DFT in VASP 6.6.1 at 520 eV, with 4 irreducible k-points, Gaussian smearing of 0.15 eV and no spin. For each face the learned potential PET-MAD proposed structures, from a basin-hopping search of the registry and the outermost atoms' places, at one orientation of the electrode. Where it found several low ones, they were ranked by three DFT steps each, in a film of 4 cation planes whose middle was held as in the bulk. The whole stack's atoms and its third cell vector were then relaxed in r²SCAN+rVV10, with PET-MAD proposing the steps. Every other method is a single point on that structure. A barrier is the distance from the Fermi level to the film's band edge, extrapolated to its outermost cations along the straight line of the electrostatic potential at its middle's atoms, whose slope is the field. In a polar (001) fluorite that line is fitted with a tail from each face, which falls to 31% a plane, so its field is the one that the middle would have without the faces' distortions. r²SCAN+rVV10's edges are those of a crystal that repeats the film's middle, on a Γ-centred mesh and without spin–orbit coupling. Each other method's edges are those, moved by its difference from r²SCAN+rVV10 in the bulk. r²SCAN+rVV10, PBEsol, LDA and RPBE, whose gaps are too small, are each self-consistent in the whole stack. The values with HSE06's edges keep r²SCAN+rVV10's potential and Fermi level in the stack. The polarisation is the Berry phase of the crystal that repeats the middle, and the displacement field adds the electrons' response to the film's field, by PBEsol's optical permittivity. A layer's offset is null where it lacks a fifth or more of the bulk's anions. A contact is a pair within 1.2 times the sum of its covalent radii, and isn't a bond where anions lie between two metals.", "known_errors": "These ideal interfaces miss our marks against measured ones, which are rough, oxidised and full of defects. Our 52 barriers with HSE06's edges are a mean of 0.6 eV (28%) off, counting three that we couldn't calculate as wholly wrong, and their changes between electrodes 0.47 eV (94%), with 71% of signs right. In GaN the Fermi level always came out too near the valence band, by up to 1.2 eV. In our own tests, HSE06 in the whole stack differed from its edges alone by a mean of 0.15 eV, and by up to 0.7 (25%). An electrode twice as thick moved two stacks' barriers by up to 0.07 eV (3%), and Quantum ESPRESSO matched VASP's PBEsol barriers to a mean of 0.01 eV (under 1%). The barriers' changes on switching also miss our mark. Eight are a mean of 0.7 eV (130%) from measured ones, which is worse than guessing no change. SrRuO₃'s screening length on BaTiO₃ is 2.1 and 3.4 times two measured ones. An electrode twice as thick moved two stacks' changes by 0.05 eV (14 and 10%). Faces of nearly the same energy can have very different barriers, and the search can miss a lower one. Between HfO₂, Hf₀.₅Zr₀.₅O₂ and ZrO₂ on one electrode, beyond the usual shift between those films, 30% of the barriers differed by over 0.25 eV (14% of their mean), and the worst by 2.5 eV, which can reverse the change on switching. So such a difference may come from the face that was found, and not from the film or electrode.", "numerical_checks": "The relaxation took 6 DFT points, and left a largest force of 0.025 eV/Å. A single point with spin ended with moments of up to 2.40 µB, on Cr, and an energy 3.524 eV a cell lower. A finer k-mesh moves PBEsol's barriers by up to 0.004 eV (0.1% of its gap), and the voltage across the film from 0.327 to 0.324 V (by 1%). Spin moves r²SCAN+rVV10's barriers by up to 0.119 eV (2.7% of its gap), and the voltage across the film from 0.388 to 0.509 V (by 31%).", "doubts": ["The electrode is strained by up to 6.5%."], "the_film's_bulk": {"lattice": "stress-free", "atoms_in_its_cell": 12, "that_cell's_r²SCAN+rVV10_edges_A": [5.269, 5.059, 5.081], "angles_deg": [90.0, 90.0, 90.0], "gaps_eV": {"r²SCAN+rVV10": 4.39, "PBEsol": 3.83, "LDA": 3.79, "RPBE": 3.93, "TASK": 5.1, "HSE06": 5.53}, "the_polar_phase's_r²SCAN+rVV10_polarisation_across_the_film_uC_per_cm2": 31.7, "its_PBEsol_optical_permittivity": 5.53}, "the_electrodes": {"crystal": "bcc Cr", "face": "Cr(111)", "r²SCAN+rVV10_bulk_a_b_c_A": [2.82, 2.82, 2.82], "principal_strains_to_fit_the_film_percent": [6.5, 3.8], "atomic_planes": 10, "atoms_in_its_first_plane": {"Cr": 3}}, "on_switching": {"about": "The downward state is the upward one inverted. Each polarity has its own lowest interfaces, so these include any change in their bonding or registry, which a real electrode may not follow. The effective screening length is ε₀ times the barrier's change over the displacement field's, and is negative where that bonding outweighs the imperfect screening.", "either_electrode": {"electron_barrier_with_the_polarisation_pointing_away_less_towards_it_eV": {"r²SCAN+rVV10": -0.39, "PBEsol": -0.33, "LDA": -0.32, "RPBE": -0.35, "the_methods_agree_in_sign": "yes", "PBEsol_on_a_finer_k-mesh": -0.32, "r²SCAN+rVV10_with_spin": -0.51}, "r²SCAN+rVV10_effective_screening_length_A": -0.043}}, "polarised_upwards": {"outcome": "It stays polar, with 121% of the bulk's polarisation across its middle.", "between_the_outermost_cation_planes_A": 14.78, "barriers_at_the_bottom_and_top_eV": {"HSE06's edges on r²SCAN+rVV10's line-up": {"for_electrons": [1.35, 1.74], "for_holes": [4.19, 3.8]}, "r²SCAN+rVV10": {"for_electrons": [0.94, 1.33], "for_holes": [3.46, 3.07]}, "PBEsol": {"for_electrons": [0.78, 1.11], "for_holes": [3.05, 2.72]}, "LDA": {"for_electrons": [0.75, 1.07], "for_holes": [3.04, 2.73]}, "RPBE": {"for_electrons": [0.82, 1.17], "for_holes": [3.11, 2.77]}, "PBEsol_on_a_finer_k-mesh": {"for_electrons": [0.79, 1.11], "for_holes": [3.05, 2.72]}, "r²SCAN+rVV10_with_spin": {"for_electrons": [0.82, 1.33], "for_holes": [3.58, 3.07]}}, "upward_field_in_the_film_MV_per_cm": {"r²SCAN+rVV10": 2.6, "PBEsol": 2.2, "LDA": 2.2, "RPBE": 2.3}, "r²SCAN+rVV10_in_the_middle": {"upward_polarisation_of_its_structure_at_no_field_uC_per_cm2": 38.4, "upward_displacement_field_uC_per_cm2": 39.7, "strain_across_the_film_percent": -0.2}, "r²SCAN+rVV10_cation_planes_from_the_bottom": {"height_A": [0.0, 2.96, 5.92, 8.88, 11.84, 14.78], "cations'_offset_above_their_layer's_anions_A": [0.19, 0.2, 0.2, 0.19, 0.2, 0.24], "that_offset_in_the_bulk_A": [0.17, 0.17, 0.17, 0.17, 0.17, 0.17], "states_at_the_Fermi_level_per_eV_and_cation": [0.078, 0.0049, 0.00028, 0.00039, 0.0059, 0.12], "nearest_phase_of_each_layer": ["polar upwards", "polar upwards", "polar upwards", "polar upwards", "polar upwards", "polar upwards, but distorted"], "cations'_mean_Bader_charge_e": [2.53, 2.68, 2.68, 2.68, 2.68, 2.43]}, "r²SCAN+rVV10_interfaces": {"bottom": {"outermost_cations_to_the_electrode's_first_plane_A": 2.37, "that_plane's_buckling_A": 0.2, "outermost_non-metals'_heights_beyond_those_cations_A": {"O": [0.53, 0.65, 1.1, 1.27]}, "contacts_from_the_film_to_the_electrode": [{"pair": "O–Cr", "per_nm2": 15.3, "shortest_and_mean_A": [1.88, 2.02]}, {"pair": "Zr–Cr", "per_nm2": 30.6, "shortest_and_mean_A": [2.85, 3.31]}], "Bader_charge_of_the_electrode's_nearer_half_e_per_nm2": 2.87, "outermost_non-metals'_mean_Bader_charges_e": {"O": -1.34}, "search": "PET-MAD relaxed 192 structures, and DFT tried 4. In J/m² over the chosen one they had 0.00, 0.15, 0.26, 0.23 in r²SCAN+rVV10, roughly, and 0.00, 0.18, 0.18, 0.20 on PET-MAD."}, "top": {"outermost_cations_to_the_electrode's_first_plane_A": 2.4, "that_plane's_buckling_A": 0.08, "outermost_non-metals'_heights_beyond_those_cations_A": {"O": [-0.42, 0.52, 0.63, 1.08]}, "contacts_from_the_film_to_the_electrode": [{"pair": "O–Cr", "per_nm2": 8.8, "shortest_and_mean_A": [1.85, 1.95]}, {"pair": "Zr–Cr", "per_nm2": 30.6, "shortest_and_mean_A": [2.74, 3.29]}], "Bader_charge_of_the_electrode's_nearer_half_e_per_nm2": 0.38, "outermost_non-metals'_mean_Bader_charges_e": {"O": -1.34}, "search": "PET-MAD relaxed 192 structures, and DFT tried 4. In J/m² over the chosen one they had 0.00, 0.10, 0.13, 0.05 in r²SCAN+rVV10, roughly, and 0.00, 0.04, 0.08, 0.09 on PET-MAD."}}, "r²SCAN+rVV10_structure": {"formula": "O48Zr24Cr30", "cell_A": [[-3.504, 6.256, 0.0], [-7.305, 0.0, 0.0], [-3.643, 0.268, 26.275]], "only_these_atoms_are_printed": "those from 0.7 Å inside the outermost cations' planes to 3.7 Å outside", "atoms_x_y_z_A": "Cr -5.40 3.29 -3.20; Cr -8.75 5.49 -3.03; Cr -1.65 1.28 -2.95; Cr -3.32 3.73 -2.48; Cr -6.57 1.50 -2.35; Cr -6.39 5.08 -2.29; O -8.09 4.76 -1.27; O -0.96 1.62 -1.10; O -3.39 4.14 -0.65; O -5.74 1.18 -0.53; O -5.68 5.32 -0.34; Zr -3.65 6.14 -0.18; Zr -5.23 3.15 0.01; Zr -4.00 0.04 0.06; Zr -8.95 3.22 0.11; O -3.44 1.98 0.51; O -5.05 5.52 14.18; O -8.65 3.59 14.37; Zr -6.78 4.36 14.59; Zr -3.25 4.19 14.71; Zr -0.99 1.29 14.80; Zr -4.93 1.37 15.03; O -10.10 6.22 15.31; O -2.92 1.86 15.41; O -5.06 3.50 15.86; Cr -10.02 5.95 17.14; Cr -2.76 1.48 17.21; Cr -6.55 3.60 17.22; Cr -4.08 3.72 17.69; Cr -7.61 5.73 17.78; Cr -7.74 1.59 17.85; Cr -9.01 3.70 18.44"}}, "notes_on_the_results": {"doubts": ["In this stack, the bottom electrode's plane 1, counted from the film, rearranged, with atoms 0.4 Å (rms) from its crystal's sites.", "In this stack, spin moves r²SCAN+rVV10's barriers by up to 0.119 eV (2.7% of its gap), and the voltage across the film from 0.388 to 0.509 V (by 31%)."]}, "run_times": ["r²SCAN+rVV10 relaxation of the film's bulk crystal in VASP (12 atoms): 715 s on 32 vCPUs (AMD EPYC).", "r²SCAN+rVV10, PBEsol, LDA, RPBE, TASK band edges of the film's bulk crystal in VASP (12 atoms): 106 s on 32 vCPUs (AMD EPYC).", "HSE06 band edges of the film's bulk crystal in VASP (12 atoms): 2,530 s on 32 vCPUs (AMD EPYC).", "r²SCAN+rVV10 Berry phases and PBEsol optical permittivity of the film's bulk crystal in VASP (12 atoms): 964 s on 32 vCPUs (AMD EPYC).", "r²SCAN+rVV10 relaxation of an electrode's bulk crystal in VASP (2 atoms): 142 s on 16 vCPUs (AMD EPYC).", "search for an interface's structure with the learned potential PET-MAD, 2 runs (66 atoms): 223 to 379 s each on 32 vCPUs (AMD EPYC, Intel Xeon).", "first relaxation of a capacitor with the learned potential PET-MAD, 8 runs (78 to 102 atoms): 12 to 24 s each on 8 vCPUs (AMD EPYC, Intel Xeon).", "r²SCAN+rVV10 relaxation of a capacitor in VASP, with steps from PET-MAD, 8 runs (78 to 102 atoms): 1,014 to 3,196 s each on 32 vCPUs (AMD EPYC, Intel Xeon).", "r²SCAN+rVV10 single point of a capacitor in VASP, with Bader charges by critic2 (102 atoms): 1,100 s on 32 vCPUs (AMD EPYC).", "PBEsol, LDA, RPBE single points of a capacitor in VASP (102 atoms): 1,104 s on 32 vCPUs (AMD EPYC).", "PBEsol single point of a capacitor in VASP (102 atoms): 877 s on 32 vCPUs (Intel Xeon).", "r²SCAN+rVV10 single point of a capacitor with spin in VASP (102 atoms): 4,636 s on 32 vCPUs (Intel Xeon).", "single points of a capacitor in VASP, with no result: 2,833 s on 32 vCPUs (AMD EPYC).", "r²SCAN+rVV10 band edges and Berry phase of a crystal that repeats the film's middle in VASP (12 atoms): 123 s on 32 vCPUs (AMD EPYC)."]}